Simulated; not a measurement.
{"material": "amorphous SiO₂/largely crystalline HfO₂ with an oxide layer of 50% Mo and 50% Tm", "family": "dipole layers between amorphous silica and largely crystalline hafnia", "design": {"dopant": "Mo", "codopant": "Tm", "share": 50}, "added_cations_1e14_per_cm2": {"Mo": 3.63, "Tm": 3.63}, "method": "Learned potentials made this structure. NEP89 quenched the two films, and PET-MAD relaxed them, and then, with every mass set to 25 u, melted the middle of the stack at 5000 K, held it at 3200 K for 4.5 ps, cooled it to 1400 K in 9 ps and then to 100 K, and relaxed it. r²SCAN in our DFT code at 500 eV (PAW, Γ point, dipole correction) then relaxed it for up to 12 steps, towards 0.12 eV/Å. Atoms tagged 0 stayed where the potentials put them, and those tagged 2 moved as one body. The undoped stacks' and crystalline oxides' values were calculated beforehand in our DFT code, with the same PAW files. A threshold shift is the vacuum step of a blank, which is the same stack with a layer of HfO₂, less this stack's. The learned potential is poor for open 4f shells, so it melted Lu in place of Tm, and only the DFT relaxation tells the two apart. There Tm is trivalent, with its 4f electrons held in the core, so their levels are left out of the gap.", "check_against_measurements": "This method missed its check: for six elements, differences between mean shifts were 0.32 V off, where 0.25 was allowed and predicting no change gives 0.44. That supports a large change's direction, and not its size. The other quantities are unchecked. No measured shift was compared for Mo. No measured shift was compared for Tm.", "limits": "There is no silicon channel, gate metal or fixed charge, and the layer was put at the interface by hand. The potentials have no explicit long-range electrostatics. PET-MAD's energies favour large dipoles more than r²SCAN's do, so it probably exaggerates differences between layers. The slab's free faces can set its gap. The melt's height is fixed by an assumed volume for each oxide, which the added thickness mostly repeats.", "note": "This is one small glass. Its step scatters from glass to glass by 0.6 to 1.2 V, depending on the layer, so only the mean of many is a prediction. A state's shares are as our DFT code divides it among the atoms, and another division would give other shares.", "caution": "Some of these results are doubtful; see the notes after them.", "zero_of_the_shifts": "The blank only adds HfO₂ to HfO₂, which should shift nothing, yet its vacuum step lies 0.26 ± 0.05 V from that of the stack with no layer, for an unknown cause. So the zero of these shifts is unsure by about that much, and those from the blank were mostly more negative than the measured ones. This layer's mean shift is negative from the blank and positive from the stack with no layer, so the calculation doesn't show which way it moves a threshold.", "threshold_shift_of_all_cells_V": {"mean": -0.023, "standard_error": 0.073, "cells": 126, "mean_from_the_stack_with_no_layer": 0.239}, "r2SCAN": {"vacuum_step_hafnia_less_silica_eV": -1.659, "slab_gap_eV": 3.096, "highest_filled_state_shares": {"O": 0.95, "Si": 0.03, "Hf": 0.0, "Tm": 0.02, "Mo": 0.0}, "lowest_empty_state_shares": {"O": 0.38, "Si": 0.0, "Hf": 0.01, "Tm": 0.03, "Mo": 0.58}, "threshold_shift_V": 0.237, "largest_force_left_eV_per_angstrom": 0.103, "dopants": {"Mo": {"effective_coordination_number": 3.87, "oxygen_bond_angstrom": 1.784, "share_of_its_oxygens_on_Si": 0.24, "share_of_its_oxygens_on_Hf": 0.29}, "Tm": {"effective_coordination_number": 5.16, "oxygen_bond_angstrom": 2.191, "share_of_its_oxygens_on_Si": 0.45, "share_of_its_oxygens_on_Hf": 0.27}}, "Si_O_Si_bridges": 43, "oxygens_on_one_Si": 11, "O_O_bonds": 0}, "structure_from_the_learned_potentials": {"cell_angstrom": [10.5, 10.5, 30.0], "elements": "O O Si O O O O O O Si Si O Si Si Si O O O Si O O O Si O O O Si Si O O Si O O O Si O Si O O Si O O O O O Si O Si O Si Si O O Si Si Si O O O O O Si O O O O Si Si O O O O Hf Hf O Hf O O Hf O Hf O O Hf Hf O Hf O Hf O O O O O O Hf O O O O O Hf O Hf O O Hf Hf O O Hf O O O O O O O O O Hf O O O O Hf O O Hf Hf Hf O O Hf O Hf Hf O O O O O Hf O O O Tm O O O O O Tm O Mo O O O Tm Mo Tm O Mo Mo O O O O O O", "tags": "10000100011111010100010000011110100100011101110110011100100100010010101011121212111122212122221111112211112121212221212212112212111122222222112211111111111111111111111111", "positions_angstrom": [[5.468, 4.294, 10.232], [2.27, 1.735, 8.432], [4.449, 5.534, 6.234], [8.019, 7.15, 5.242], [8.524, 3.012, 6.466], [10.282, 5.101, 10.533], [5.318, 6.712, 5.493], [0.569, 9.319, 8.682], [6.514, 10.289, 7.732], [2.73, 0.724, 9.635], [2.163, 7.971, 11.794], [5.758, 8.661, 9.743], [0.165, 0.931, 11.501], [3.054, 9.008, 16.009], [6.81, 8.898, 8.549], [9.51, 10.338, 11.58], [5.598, 1.404, 5.869], [8.325, 9.027, 9.155], [6.651, 0.181, 6.134], [6.735, 7.722, 7.439], [9.37, 0.597, 7.885], [3.924, 1.13, 13.293], [8.494, 4.187, 7.579], [1.124, 5.967, 8.357], [9.398, 8.479, 6.932], [2.342, 7.92, 7.21], [1.857, 1.486, 6.844], [9.552, 3.665, 10.236], [3.967, 1.225, 10.535], [2.687, 6.631, 12.603], [6.537, 3.712, 11.339], [7.057, 4.287, 8.279], [1.568, 4.766, 13.304], [2.818, 5.676, 6.14], [5.484, 4.293, 8.624], [2.418, 5.101, 10.587], [4.62, 2.615, 6.367], [8.17, 0.663, 5.697], [8.886, 5.684, 7.162], [5.169, 8.539, 11.254], [4.061, 10.241, 15.48], [5.52, 7.022, 11.752], [1.88, 10.378, 6.612], [3.534, 8.683, 11.281], [10.346, 2.546, 11.144], [1.133, 5.89, 9.979], [4.791, 5.529, 7.829], [2.824, 4.817, 12.165], [5.877, 9.541, 12.271], [1.972, 9.331, 7.845], [1.638, 6.504, 6.891], [8.015, 3.442, 10.742], [0.503, 1.054, 13.118], [5.619, 5.864, 12.838], [9.27, 1.555, 6.562], [6.573, 7.714, 5.82], [1.24, 7.395, 10.568], [0.367, 1.914, 6.285], [4.869, 4.063, 5.634], [5.718, 2.454, 11.986], [4.868, 2.918, 7.968], [9.285, 6.987, 6.28], [3.149, 9.836, 8.837], [6.822, 4.854, 12.452], [9.59, 3.572, 8.607], [6.321, 9.27, 5.347], [4.096, 2.021, 11.954], [9.541, 9.507, 8.188], [1.469, 0.544, 10.636], [3.066, 2.214, 6.047], [4.31, 4.94, 12.912], [0.346, 6.641, 5.889], [4.78, 9.726, 20.584], [8.441, 4.341, 20.647], [10.198, 0.619, 21.087], [3.168, 0.817, 23.221], [8.484, 0.418, 19.116], [8.417, 9.908, 22.742], [6.708, 6.716, 19.111], [6.666, 7.503, 24.756], [10.168, 1.903, 19.348], [8.425, 2.94, 19.127], [10.112, 5.813, 21.128], [6.713, 1.766, 19.325], [10.167, 6.064, 23.232], [3.163, 4.69, 24.706], [8.421, 3.4, 24.329], [6.006, 6.447, 14.332], [4.919, 8.651, 24.326], [6.686, 0.288, 21.009], [1.419, 7.18, 22.94], [4.916, 1.935, 22.936], [4.918, 7.182, 22.938], [3.165, 9.94, 24.689], [2.987, 8.614, 20.47], [8.57, 9.731, 20.655], [3.182, 7.843, 14.875], [8.576, 7.847, 14.45], [4.881, 2.453, 15.391], [1.148, 0.236, 18.911], [10.166, 7.502, 24.755], [3.168, 6.063, 23.232], [3.111, 0.626, 21.014], [1.461, 4.498, 20.588], [6.339, 9.107, 15.366], [10.213, 3.329, 20.86], [6.666, 6.067, 23.23], [0.198, 10.027, 17.164], [10.171, 2.25, 24.749], [6.686, 5.768, 21.002], [8.418, 8.654, 24.327], [4.994, 5.621, 18.943], [8.422, 4.659, 22.75], [1.422, 1.934, 22.93], [1.413, 9.906, 22.742], [9.998, 1.504, 17.264], [6.67, 9.946, 24.698], [2.693, 5.294, 15.774], [4.923, 9.907, 22.743], [10.172, 4.692, 24.707], [1.421, 9.787, 20.677], [3.167, 2.247, 24.756], [0.523, 6.765, 15.082], [1.322, 5.997, 19.157], [4.913, 4.656, 22.75], [4.917, 3.399, 24.331], [8.512, 5.615, 19.023], [6.668, 4.693, 24.7], [3.285, 1.92, 19.32], [4.938, 4.402, 20.595], [10.008, 6.98, 19.362], [3.229, 5.79, 21.06], [8.416, 7.183, 22.938], [10.169, 0.815, 23.223], [6.667, 2.253, 24.752], [1.418, 8.65, 24.327], [6.667, 0.817, 23.224], [3.17, 7.5, 24.758], [10.167, 9.944, 24.698], [8.419, 1.934, 22.936], [5.395, 8.151, 19.6], [3.211, 3.314, 20.818], [1.42, 3.399, 24.328], [1.418, 4.655, 22.747], [8.086, 8.05, 19.776], [3.253, 8.388, 17.451], [0.45, 3.025, 13.748], [9.39, 10.325, 15.579], [4.994, 2.965, 19.031], [9.311, 3.016, 15.136], [1.452, 2.94, 19.108], [10.378, 8.542, 20.664], [5.725, 0.19, 13.912], [1.62, 9.787, 15.845], [8.54, 1.573, 15.88], [6.671, 3.158, 20.872], [2.017, 2.479, 14.967], [1.244, 8.748, 12.829], [3.328, 7.017, 19.09], [7.091, 7.563, 15.312], [10.009, 9.569, 13.508], [7.577, 1.124, 14.427], [3.43, 1.592, 15.547], [2.082, 6.33, 14.58], [10.247, 8.277, 17.855], [7.255, 1.782, 17.071], [3.078, 1.61, 17.27], [4.925, 0.498, 19.103], [7.163, 7.004, 16.999], [2.942, 3.144, 11.991]]}, "structure_after_r2SCAN": {"cell_angstrom": [10.5, 10.5, 30.0], "elements": "O O Si O O O O O O Si Si O Si Si Si O O O Si O O O Si O O O Si Si O O Si O O O Si O Si O O Si O O O O O Si O Si O Si Si O O Si Si Si O O O O O Si O O O O Si Si O O O O Hf Hf O Hf O O Hf O Hf O O Hf Hf O Hf O Hf O O O O O O Hf O O O O O Hf O Hf O O Hf Hf O O Hf O O O O O O O O O Hf O O O O Hf O O Hf Hf Hf O O Hf O Hf Hf O O O O O Hf O O O Tm O O O O O Tm O Mo O O O Tm Mo Tm O Mo Mo O O O O O O", "tags": "10000100011111010100010000011110100100011101110110011100100100010010101011121212111122212122221111112211112121212221212212112212111122222222112211111111111111111111111111", "positions_angstrom": [[5.485, 4.3, 10.234], [2.27, 1.735, 8.432], [4.449, 5.534, 6.234], [8.019, 7.15, 5.242], [8.524, 3.012, 6.466], [10.326, 5.157, 10.525], [5.318, 6.712, 5.493], [0.569, 9.319, 8.682], [6.514, 10.289, 7.732], [2.771, 0.741, 9.62], [2.267, 8.091, 11.736], [5.742, 8.646, 9.705], [0.235, 0.996, 11.448], [3.835, 9.232, 15.774], [6.81, 8.898, 8.549], [9.529, 10.47, 11.504], [5.598, 1.404, 5.869], [8.326, 9.023, 9.155], [6.651, 0.181, 6.134], [6.735, 7.722, 7.439], [9.37, 0.597, 7.885], [4.059, 1.105, 13.223], [8.494, 4.187, 7.579], [1.124, 5.967, 8.357], [9.398, 8.479, 6.932], [2.342, 7.92, 7.21], [1.857, 1.486, 6.844], [9.614, 3.708, 10.228], [3.973, 1.374, 10.498], [2.894, 6.775, 12.5], [6.611, 3.77, 11.309], [7.057, 4.287, 8.279], [1.817, 5.013, 13.445], [2.818, 5.676, 6.14], [5.484, 4.293, 8.624], [2.454, 5.107, 10.626], [4.62, 2.615, 6.367], [8.17, 0.663, 5.697], [8.886, 5.684, 7.162], [5.252, 8.689, 11.25], [4.9, 10.416, 15.327], [5.644, 7.218, 11.848], [1.88, 10.378, 6.612], [3.622, 8.872, 11.287], [10.483, 2.611, 11.076], [1.195, 5.925, 9.98], [4.791, 5.529, 7.829], [2.97, 5.006, 12.2], [6.039, 9.786, 12.083], [1.972, 9.331, 7.845], [1.638, 6.504, 6.891], [8.084, 3.437, 10.739], [0.662, 1.079, 13.033], [5.792, 5.986, 12.836], [9.27, 1.555, 6.562], [6.573, 7.714, 5.82], [1.383, 7.444, 10.51], [0.367, 1.914, 6.285], [4.869, 4.063, 5.634], [5.802, 2.507, 12.002], [4.868, 2.918, 7.968], [9.285, 6.987, 6.28], [3.149, 9.836, 8.837], [6.944, 4.963, 12.346], [9.59, 3.572, 8.607], [6.321, 9.27, 5.347], [4.148, 2.081, 11.952], [9.541, 9.507, 8.188], [1.523, 0.531, 10.61], [3.066, 2.214, 6.047], [4.477, 5.065, 12.902], [0.346, 6.641, 5.889], [5.53, 10.007, 20.395], [9.196, 4.632, 20.438], [10.961, 0.92, 20.887], [3.946, 1.103, 23.023], [9.26, 0.706, 18.935], [9.195, 10.195, 22.544], [7.478, 7.016, 18.917], [7.444, 7.79, 24.558], [10.922, 2.206, 19.14], [9.168, 3.233, 18.912], [10.884, 6.095, 20.938], [7.465, 2.038, 19.148], [10.945, 6.351, 23.034], [3.941, 4.977, 24.508], [9.199, 3.686, 24.131], [6.297, 6.481, 14.325], [5.697, 8.938, 24.129], [7.456, 0.569, 20.813], [2.197, 7.467, 22.742], [5.694, 2.222, 22.738], [5.696, 7.469, 22.74], [3.943, 10.227, 24.491], [3.731, 8.928, 20.185], [9.341, 10.018, 20.461], [3.632, 8.13, 14.597], [9.025, 7.647, 14.16], [5.392, 2.513, 14.946], [1.903, 0.574, 18.725], [10.944, 7.789, 24.557], [3.946, 6.35, 23.035], [3.864, 0.912, 20.833], [2.229, 4.775, 20.392], [6.984, 9.221, 14.848], [10.967, 3.615, 20.649], [7.445, 6.353, 23.032], [0.999, 10.308, 16.98], [10.949, 2.536, 24.551], [7.47, 6.058, 20.811], [9.196, 8.941, 24.129], [5.783, 5.892, 18.756], [9.2, 4.945, 22.552], [2.2, 2.221, 22.732], [2.191, 10.193, 22.544], [10.678, 1.734, 17.028], [7.448, 10.233, 24.501], [3.191, 5.68, 15.778], [5.701, 10.194, 22.545], [10.95, 4.979, 24.509], [2.17, 10.081, 20.473], [3.946, 2.533, 24.558], [1.015, 7.176, 15.265], [2.095, 6.26, 18.981], [5.691, 4.943, 22.552], [5.695, 3.686, 24.133], [9.286, 5.916, 18.824], [7.446, 4.98, 24.503], [4.046, 2.207, 19.145], [5.713, 4.687, 20.405], [10.791, 7.267, 19.205], [4.011, 6.083, 20.866], [9.194, 7.47, 22.74], [10.947, 1.102, 23.025], [7.445, 2.539, 24.554], [2.196, 8.937, 24.129], [7.445, 1.104, 23.026], [3.948, 7.787, 24.56], [10.945, 10.231, 24.5], [9.197, 2.221, 22.738], [6.168, 8.421, 19.468], [3.975, 3.604, 20.633], [2.198, 3.686, 24.13], [2.196, 4.942, 22.549], [8.882, 8.361, 19.515], [4.095, 8.54, 17.167], [0.992, 3.058, 13.6], [10.027, 10.362, 15.566], [5.76, 3.242, 18.86], [9.78, 3.129, 14.944], [2.215, 3.24, 18.908], [11.136, 8.827, 20.527], [6.226, 0.561, 13.651], [2.54, 10.272, 15.759], [9.17, 1.657, 15.734], [7.446, 3.44, 20.692], [2.475, 2.582, 14.958], [1.29, 8.791, 12.769], [4.096, 7.265, 18.879], [7.543, 7.621, 15.067], [10.028, 9.652, 13.429], [8.286, 1.015, 14.26], [3.946, 1.681, 15.371], [2.456, 6.621, 14.581], [11.241, 8.58, 17.772], [7.887, 1.935, 16.896], [3.881, 1.87, 17.112], [5.68, 0.773, 18.926], [7.729, 7.301, 16.808], [3.017, 3.252, 12.148]]}, "notes_on_the_results": {"known_limit": "Where our DFT code holds a lanthanide's 4f shell in the core, it uses pslibrary's PAW files with an added f projector. That projector was set by agreement with VASP, so a repeat in VASP isn't wholly independent. "}, "run_times": ["melt and quench of 2 cells with the learned potential PET-MAD, 64 runs (170 atoms): 2,460 to 6,256 s each on 4 vCPUs (AMD EPYC, Intel Xeon).", "r²SCAN relaxation in our DFT code, 127 runs (170 atoms): 142 to 1,276 s each on 16 vCPUs (AMD EPYC, Intel Xeon).", "HSE06 single point in our DFT code, 4 runs (170 atoms): 620 to 1,234 s each on 16 vCPUs (AMD EPYC, Intel Xeon)."]}